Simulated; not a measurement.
{"formula": "Be2(BO3)(OH)", "space_group": "Pbca", "property": "the electronic and static permittivities, Born charges and optical vibrations at Γ", "method": {"name": "the dielectric response, starting from the crystal as relaxed in LDA", "program": "our DFT code", "run_in": "LDA", "as_run": ["Our DFT code calculated the response to a field and the vibrations at Γ by perturbation theory in LDA, for the relaxed crystal."], "by_quantity": ["birefringence: LDA, of the electrons alone, at long wavelengths; in size", "refractive index: LDA, of the electrons alone, at long wavelengths"], "in_general": "Perturbation theory gives the electronic permittivity and, except in most magnets, the Born charges. Where it can't take the ground state's functional, another stands in. Harmonic vibrations give the ions' part. Against measurements, r²SCAN's electronic permittivity was typically 5% off (HSE06's 2%), at worst 31% high or 66% low, and the top frequency 3%. Across 120 crystals, r²SCAN's static permittivity was typically 4% off below 20, and 21% above. Our DFT code gives the electrons' response and force constants. A repeat uses VASP. Our own scripts take slopes where runs give only forces or Berry phases, impose symmetry and sum rules, find the modes, and apply Gonze and Lee's formulas."}, "notes": ["Our DFT code calculated the response to a field and the vibrations at Γ by perturbation theory in LDA, for the relaxed crystal."], "values": {"electronic_permittivity": 2.73, "static_permittivity": 4.9, "refractive_index": 1.653, "birefringence": 0.085, "lowest_optical_vibration_at_Γ_in_cm⁻¹": 89, "highest_vibration_at_Γ_without_the_longitudinal_shift_in_cm⁻¹": 3258, "highest_vibration_at_Γ_with_the_longitudinal_shift_in_cm⁻¹": 3259}, "structure": {"cell": {"a": 4.381, "b": 9.624, "c": 11.852}, "sites": [["Be", "8c", 0.2217, 0.2326, 0.069], ["Be", "8c", 0.2398, -0.0047, 0.189], ["H", "8c", 0.0276, 0.1906, 0.7295], ["B", "8c", 0.226, 0.1013, 0.3953], ["O", "8c", 0.0849, 0.5938, 0.1002], ["O", "8c", 0.1182, 0.686, 0.4674], ["O", "8c", 0.1178, 0.5315, 0.3134], ["O", "8c", 0.2074, 0.17, 0.68]], "relaxed_in": "LDA", "starting_structure": "a calculated one from the Materials Project"}, "notes_on_the_results": {"notes": ["Electronic permittivity ε∞, with the ions held: 2.88 along a, 2.60 along b and 2.72 along c, with a mean of 2.73. Well below the gap and above the vibrations, the mean gives a refractive index of 1.653, and the birefringence is 0.085.", "Born charges in e, as means over directions, with their range over an element's sites: Be +1.81 to +1.83, H +0.63, B +2.08, O −1.62 to −1.52.", "Static permittivity, with the ions free and the cell held: 5.21 along a, 4.53 along b and 4.90 along c, with a mean of 4.88. Of the 2.15 that the ions add to the mean, 0.34 comes from the vibration at 801 cm⁻¹ (kinetic energy 63% Be, 19% H and 17% O), 0.27 from that at 758 cm⁻¹ (62% Be and 35% O) and 0.20 from that at 777 cm⁻¹ (40% Be, 37% O and 21% H). The polar vibrations' mean frequency, weighted by what each adds and taken over inverse squares, is 699 cm⁻¹. That leaves out those under 291 cm⁻¹, which together add only 0.07.", "Optical vibrations at Γ, without the longitudinal shift, run from 89 to 3258 cm⁻¹, and number 189. The lowest one's kinetic energy is 72% O, 15% Be and 12% B, and the highest one's 94% H. With the field that a long polar wave brings, the highest frequency in any direction is 3259 cm⁻¹."]}, "run_times": {"this_calculation": ["Our DFT code, LDA DFPT Γ-point phonons, permittivity and Born charges with their ground state (64 atoms, 20 k-points, further k-points of its own for the field's response): 1.8 min on 16 vCPUs (AMD EPYC)."]}}